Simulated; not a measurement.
{"series": "Selective deposition: a layer of SiMe₂Cl₂ [dichlorodimethylsilane] on each surface", "what_changes": "the surface", "about": "These values are gathered from the members' own records, and the series may have further members that aren't given here. A pair of members is compared in the methods that have both. The methods disagree on it if two put it in opposite orders, each by more than any stated margin, and it's otherwise too close to tell if one is within that margin. Signs are counted likewise. A percentage is null where the mean size is within the margin. Agreement between methods doesn't show that they're right.", "quantities": [{"quantity": "the energy of adding the first molecule, in eV", "methods_and_checks": [{"for": ["amorphous Al₂O₃ with 7.2 OH per nm²", "amorphous HfO₂ with 6.7 OH per nm²", "amorphous SiO₂ with 4.1 OH per nm²", "amorphous Si₃N₄ with 4.3 NH₂ and 4.3 NH per nm²", "methylated amorphous SiO₂ (a model of SiOCH), with 2.8 Si–CH₃ and 1.4 OH per nm²"], "about": "Plane-wave PAW DFT on slabs in the DFT code, with no zero-point terms. Learned potentials proposed the packings, r²SCAN+rVV10 relaxed them, and any other method is a single point on those. Each energy is that of its own equation, and the full layer is by our own criterion. A lower packing may exist. This method's transition states missed our check against measurements: r²SCAN+rVV10 put 18 of 19, mostly of small molecules on silicon and metals, lower against the gas than experiments do, and was off by 0.38 eV on average (76% of their mean size, or 3.7 decades in a rate at 250 °C), and rev-vdW-DF2 by 0.30 eV (59%). A second check judged r²SCAN+rVV10's mean errors by pass marks that we fixed beforehand. Its measurements are mostly of small molecules, and its desorptions mostly of weakly bound ones, near 200 K. The 55 free-energy barriers to desorption from metals were 22% off, mostly too high, which passes, but is no better than guessing one value for all (rev-vdW-DF2 was 30% off, mostly too low, and misses). Without Au and Ag r²SCAN+rVV10's error is 32%, which would miss. The 31 on bare oxides and graphite were 18% off, which passes (rev-vdW-DF2 was 29% off, and misses). The 20 prefactors of desorption were 1.5 decades off, mostly too high, which only just passes, but is no better than guessing one value for all. The 16 free-energy barriers to a first reaction on metals were 26% off, mostly too low, which misses (rev-vdW-DF2 was 26% off, mostly too low, and misses). The 14 free-energy barriers to a layer's decomposition on metals were 51% off, mostly too high, which misses, and is no better than guessing one value for all (rev-vdW-DF2 was 50% off, and misses). The worst was four times too high, in a perfect layer that left its fragments no free site, and 3 more layers gave no value. The 10 chances that a precursor reacts at a collision were 4.2 decades off, too high in 8, which misses, and is no better than guessing one value for all (rev-vdW-DF2 was 4.0 decades off, too high in 8, and misses). About half of those references are our estimates from the dose that saturates a face, whereas the calculation is for its best site. The 12 chances that H₂ or CH₄ reacts at a collision with a metal were 1.6 decades off, too high in 12, which passes (rev-vdW-DF2 was 1.0 decades off, too high in 10, and passes). The 43 full layers' densities were 27% off, which misses. On metals the outcome was right for 42 of 43 molecules that react on heating, and 18 of 27 that leave whole, which misses. Another 5 of its slowest cases hadn't ended. No rate was checked for a precursor of Mo, Ru or Hf, on a native oxide, or for any precursor on a layer. These are calculated steps on ideal slabs, and no forecast of whether or where a film grows, even where the methods agree. A rule that we built on such steps called 22 of 50 published cases of selective deposition rightly (44%), where always saying “no selectivity” gets 25."}, {"for": ["bare Cu(111)", "bare TiN(100)", "bare W(110)"], "about": "Plane-wave PAW DFT on slabs in the DFT code, with no zero-point terms. Learned potentials proposed the packings, r²SCAN+rVV10 relaxed them, and any other method is a single point on those. Each energy is that of its own equation, and the full layer is by our own criterion. A lower packing may exist. This method's transition states missed our check against measurements: r²SCAN+rVV10 put 18 of 19, mostly of small molecules on silicon and metals, lower against the gas than experiments do, and was off by 0.38 eV on average (76% of their mean size, or 3.7 decades in a rate at 250 °C), and rev-vdW-DF2 by 0.30 eV (59%). A second check judged r²SCAN+rVV10's mean errors by pass marks that we fixed beforehand. Its measurements are mostly of small molecules, and its desorptions mostly of weakly bound ones, near 200 K. The 55 free-energy barriers to desorption from metals were 22% off, mostly too high, which passes, but is no better than guessing one value for all (rev-vdW-DF2 was 30% off, mostly too low, and misses). Without Au and Ag r²SCAN+rVV10's error is 32%, which would miss. The 31 on bare oxides and graphite were 18% off, which passes (rev-vdW-DF2 was 29% off, and misses). The 20 prefactors of desorption were 1.5 decades off, mostly too high, which only just passes, but is no better than guessing one value for all. The 16 free-energy barriers to a first reaction on metals were 26% off, mostly too low, which misses (rev-vdW-DF2 was 26% off, mostly too low, and misses). The 14 free-energy barriers to a layer's decomposition on metals were 51% off, mostly too high, which misses, and is no better than guessing one value for all (rev-vdW-DF2 was 50% off, and misses). The worst was four times too high, in a perfect layer that left its fragments no free site, and 3 more layers gave no value. The 10 chances that a precursor reacts at a collision were 4.2 decades off, too high in 8, which misses, and is no better than guessing one value for all (rev-vdW-DF2 was 4.0 decades off, too high in 8, and misses). About half of those references are our estimates from the dose that saturates a face, whereas the calculation is for its best site. The 12 chances that H₂ or CH₄ reacts at a collision with a metal were 1.6 decades off, too high in 12, which passes (rev-vdW-DF2 was 1.0 decades off, too high in 10, and passes). The 43 full layers' densities were 27% off, which misses. On metals the outcome was right for 42 of 43 molecules that react on heating, and 18 of 27 that leave whole, which misses. Another 5 of its slowest cases hadn't ended. No rate was checked for a precursor of Mo, Ru or Hf, on a native oxide, or for any precursor on a layer. The agreement is also counted without RPBE, for lack of a dispersion term. These are calculated steps on ideal slabs, and no forecast of whether or where a film grows, even where the methods agree. A rule that we built on such steps called 22 of 50 published cases of selective deposition rightly (44%), where always saying “no selectivity” gets 25."}], "members": [{"member": "amorphous Al₂O₃ with 7.2 OH per nm²", "note": "SiMe₂Cl₂ + H* → SiC₂H₆Cl* + HCl, up to 3.6 per nm².", "r²SCAN+rVV10": -0.74, "rev-vdW-DF2": -0.65, "optB88-vdW": -0.8, "HSE06-D3(BJ)": -0.8, "ωB97M-V": -0.78}, {"member": "amorphous HfO₂ with 6.7 OH per nm²", "note": "SiMe₂Cl₂ + H* → SiC₂H₆Cl* + HCl, up to 3.3 per nm².", "r²SCAN+rVV10": -0.65, "rev-vdW-DF2": -0.56, "optB88-vdW": -0.69, "HSE06-D3(BJ)": -0.73, "ωB97M-V": -0.7}, {"member": "amorphous SiO₂ with 4.1 OH per nm²", "note": "SiMe₂Cl₂ + H* → SiC₂H₆Cl* + HCl, up to 2.8 per nm². Its own record lists a doubt.", "r²SCAN+rVV10": -0.58, "rev-vdW-DF2": -0.55, "optB88-vdW": -0.71, "HSE06-D3(BJ)": -0.67, "ωB97M-V": -0.62}, {"member": "amorphous Si₃N₄ with 4.3 NH₂ and 4.3 NH per nm²", "note": "SiMe₂Cl₂ + H* → SiC₂H₆Cl* + HCl, up to 2.6 per nm².", "r²SCAN+rVV10": -0.2, "rev-vdW-DF2": -0.19, "optB88-vdW": -0.33, "HSE06-D3(BJ)": -0.38, "ωB97M-V": -0.32}, {"member": "bare Cu(111)", "note": "SiMe₂Cl₂ → SiC₂H₆Cl* + Cl*, up to 2.0 per nm². Its own record lists a doubt.", "r²SCAN+rVV10": -1.19, "rev-vdW-DF2": -0.73, "optB88-vdW": -0.75, "RPBE": 0.66}, {"member": "bare TiN(100)", "note": "SiMe₂Cl₂ → SiC₂H₆Cl* + Cl*, up to 1.7 per nm². Its own record lists a doubt.", "r²SCAN+rVV10": -1.71, "rev-vdW-DF2": -1.39, "optB88-vdW": -1.56, "RPBE": -0.01}, {"member": "bare W(110)", "note": "SiMe₂Cl₂ → SiC₂H₆* + 2 Cl*, up to 2.0 per nm². Its own record lists a doubt.", "r²SCAN+rVV10": -3.56, "rev-vdW-DF2": -3.16, "optB88-vdW": -3.0, "RPBE": -1.52}, {"member": "methylated amorphous SiO₂ (a model of SiOCH), with 2.8 Si–CH₃ and 1.4 OH per nm²", "note": "SiMe₂Cl₂ + H* → SiC₂H₆Cl* + HCl, up to 0.7 per nm². Its own record lists a doubt.", "r²SCAN+rVV10": -0.42, "rev-vdW-DF2": -0.4, "optB88-vdW": -0.53, "HSE06-D3(BJ)": -0.5, "ωB97M-V": -0.48}], "agreement": {"margin": 0.03, "all methods but RPBE": {"on_each_member's_sign": {"agree": 8, "disagree": 0}, "on_each_pair's_order": {"agree": 26, "disagree": 1, "too_close_to_tell": 1}}, "all methods": {"on_each_member's_sign": {"agree": 6, "disagree": 1, "too_close_to_tell": 1}, "on_each_pair's_order": {"agree": 26, "disagree": 1, "too_close_to_tell": 1}}, "rev-vdW-DF2 against r²SCAN+rVV10": {"on_each_member's_sign": {"agree": 8, "disagree": 0}, "on_each_pair's_order": {"agree": 27, "disagree": 0, "too_close_to_tell": 1}, "mean_difference": 0.177, "mean_absolute_difference_as_percent_of_the_mean_size": 15.7, "mean_absolute_difference_in_changes_between_members_as_percent_of_their_mean_size": 18.6}, "optB88-vdW against r²SCAN+rVV10": {"on_each_member's_sign": {"agree": 8, "disagree": 0}, "on_each_pair's_order": {"agree": 26, "disagree": 1, "too_close_to_tell": 1}, "mean_difference": 0.085, "mean_absolute_difference_as_percent_of_the_mean_size": 17.9, "mean_absolute_difference_in_changes_between_members_as_percent_of_their_mean_size": 26.6}, "HSE06-D3(BJ) against r²SCAN+rVV10": {"on_each_member's_sign": {"agree": 5, "disagree": 0}, "on_each_pair's_order": {"agree": 10, "disagree": 0}, "mean_difference": -0.098, "mean_absolute_difference_as_percent_of_the_mean_size": 18.9, "mean_absolute_difference_in_changes_between_members_as_percent_of_their_mean_size": 19.1}, "ωB97M-V against r²SCAN+rVV10": {"on_each_member's_sign": {"agree": 5, "disagree": 0}, "on_each_pair's_order": {"agree": 10, "disagree": 0}, "mean_difference": -0.062, "mean_absolute_difference_as_percent_of_the_mean_size": 12.0, "mean_absolute_difference_in_changes_between_members_as_percent_of_their_mean_size": 13.7}, "RPBE against r²SCAN+rVV10": {"on_each_member's_sign": {"agree": 1, "disagree": 1, "too_close_to_tell": 1}, "on_each_pair's_order": {"agree": 3, "disagree": 0}, "mean_difference": 1.86, "mean_absolute_difference_as_percent_of_the_mean_size": 86.5, "mean_absolute_difference_in_changes_between_members_as_percent_of_their_mean_size": 14.3}}}, {"quantity": "the mean energy of adding a molecule, up to the full layer, in eV", "methods_and_checks": [{"for": ["amorphous Al₂O₃ with 7.2 OH per nm²", "amorphous HfO₂ with 6.7 OH per nm²", "amorphous SiO₂ with 4.1 OH per nm²", "amorphous Si₃N₄ with 4.3 NH₂ and 4.3 NH per nm²", "methylated amorphous SiO₂ (a model of SiOCH), with 2.8 Si–CH₃ and 1.4 OH per nm²"], "about": "Plane-wave PAW DFT on slabs in the DFT code, with no zero-point terms. Learned potentials proposed the packings, r²SCAN+rVV10 relaxed them, and any other method is a single point on those. Each energy is that of its own equation, and the full layer is by our own criterion. A lower packing may exist. This method's transition states missed our check against measurements: r²SCAN+rVV10 put 18 of 19, mostly of small molecules on silicon and metals, lower against the gas than experiments do, and was off by 0.38 eV on average (76% of their mean size, or 3.7 decades in a rate at 250 °C), and rev-vdW-DF2 by 0.30 eV (59%). A second check judged r²SCAN+rVV10's mean errors by pass marks that we fixed beforehand. Its measurements are mostly of small molecules, and its desorptions mostly of weakly bound ones, near 200 K. The 55 free-energy barriers to desorption from metals were 22% off, mostly too high, which passes, but is no better than guessing one value for all (rev-vdW-DF2 was 30% off, mostly too low, and misses). Without Au and Ag r²SCAN+rVV10's error is 32%, which would miss. The 31 on bare oxides and graphite were 18% off, which passes (rev-vdW-DF2 was 29% off, and misses). The 20 prefactors of desorption were 1.5 decades off, mostly too high, which only just passes, but is no better than guessing one value for all. The 16 free-energy barriers to a first reaction on metals were 26% off, mostly too low, which misses (rev-vdW-DF2 was 26% off, mostly too low, and misses). The 14 free-energy barriers to a layer's decomposition on metals were 51% off, mostly too high, which misses, and is no better than guessing one value for all (rev-vdW-DF2 was 50% off, and misses). The worst was four times too high, in a perfect layer that left its fragments no free site, and 3 more layers gave no value. The 10 chances that a precursor reacts at a collision were 4.2 decades off, too high in 8, which misses, and is no better than guessing one value for all (rev-vdW-DF2 was 4.0 decades off, too high in 8, and misses). About half of those references are our estimates from the dose that saturates a face, whereas the calculation is for its best site. The 12 chances that H₂ or CH₄ reacts at a collision with a metal were 1.6 decades off, too high in 12, which passes (rev-vdW-DF2 was 1.0 decades off, too high in 10, and passes). The 43 full layers' densities were 27% off, which misses. On metals the outcome was right for 42 of 43 molecules that react on heating, and 18 of 27 that leave whole, which misses. Another 5 of its slowest cases hadn't ended. No rate was checked for a precursor of Mo, Ru or Hf, on a native oxide, or for any precursor on a layer. These are calculated steps on ideal slabs, and no forecast of whether or where a film grows, even where the methods agree. A rule that we built on such steps called 22 of 50 published cases of selective deposition rightly (44%), where always saying “no selectivity” gets 25."}, {"for": ["bare Cu(111)", "bare TiN(100)", "bare W(110)"], "about": "Plane-wave PAW DFT on slabs in the DFT code, with no zero-point terms. Learned potentials proposed the packings, r²SCAN+rVV10 relaxed them, and any other method is a single point on those. Each energy is that of its own equation, and the full layer is by our own criterion. A lower packing may exist. This method's transition states missed our check against measurements: r²SCAN+rVV10 put 18 of 19, mostly of small molecules on silicon and metals, lower against the gas than experiments do, and was off by 0.38 eV on average (76% of their mean size, or 3.7 decades in a rate at 250 °C), and rev-vdW-DF2 by 0.30 eV (59%). A second check judged r²SCAN+rVV10's mean errors by pass marks that we fixed beforehand. Its measurements are mostly of small molecules, and its desorptions mostly of weakly bound ones, near 200 K. The 55 free-energy barriers to desorption from metals were 22% off, mostly too high, which passes, but is no better than guessing one value for all (rev-vdW-DF2 was 30% off, mostly too low, and misses). Without Au and Ag r²SCAN+rVV10's error is 32%, which would miss. The 31 on bare oxides and graphite were 18% off, which passes (rev-vdW-DF2 was 29% off, and misses). The 20 prefactors of desorption were 1.5 decades off, mostly too high, which only just passes, but is no better than guessing one value for all. The 16 free-energy barriers to a first reaction on metals were 26% off, mostly too low, which misses (rev-vdW-DF2 was 26% off, mostly too low, and misses). The 14 free-energy barriers to a layer's decomposition on metals were 51% off, mostly too high, which misses, and is no better than guessing one value for all (rev-vdW-DF2 was 50% off, and misses). The worst was four times too high, in a perfect layer that left its fragments no free site, and 3 more layers gave no value. The 10 chances that a precursor reacts at a collision were 4.2 decades off, too high in 8, which misses, and is no better than guessing one value for all (rev-vdW-DF2 was 4.0 decades off, too high in 8, and misses). About half of those references are our estimates from the dose that saturates a face, whereas the calculation is for its best site. The 12 chances that H₂ or CH₄ reacts at a collision with a metal were 1.6 decades off, too high in 12, which passes (rev-vdW-DF2 was 1.0 decades off, too high in 10, and passes). The 43 full layers' densities were 27% off, which misses. On metals the outcome was right for 42 of 43 molecules that react on heating, and 18 of 27 that leave whole, which misses. Another 5 of its slowest cases hadn't ended. No rate was checked for a precursor of Mo, Ru or Hf, on a native oxide, or for any precursor on a layer. The agreement is also counted without RPBE, for lack of a dispersion term. These are calculated steps on ideal slabs, and no forecast of whether or where a film grows, even where the methods agree. A rule that we built on such steps called 22 of 50 published cases of selective deposition rightly (44%), where always saying “no selectivity” gets 25."}], "members": [{"member": "amorphous Al₂O₃ with 7.2 OH per nm²", "note": "SiMe₂Cl₂ + H* → SiC₂H₆Cl* + HCl, up to 3.6 per nm².", "r²SCAN+rVV10": -0.44, "rev-vdW-DF2": -0.36, "optB88-vdW": -0.56, "HSE06-D3(BJ)": -0.54, "ωB97M-V": -0.55}, {"member": "amorphous HfO₂ with 6.7 OH per nm²", "note": "SiMe₂Cl₂ + H* → SiC₂H₆Cl* + HCl, up to 3.3 per nm².", "r²SCAN+rVV10": -0.35, "rev-vdW-DF2": -0.26, "optB88-vdW": -0.45, "HSE06-D3(BJ)": -0.48, "ωB97M-V": -0.47}, {"member": "amorphous SiO₂ with 4.1 OH per nm²", "note": "SiMe₂Cl₂ + H* → SiC₂H₆Cl* + HCl, up to 2.8 per nm². Its own record lists a doubt.", "r²SCAN+rVV10": -0.35, "rev-vdW-DF2": -0.28, "optB88-vdW": -0.48, "HSE06-D3(BJ)": -0.41, "ωB97M-V": -0.45}, {"member": "amorphous Si₃N₄ with 4.3 NH₂ and 4.3 NH per nm²", "note": "SiMe₂Cl₂ + H* → SiC₂H₆Cl* + HCl, up to 2.6 per nm².", "r²SCAN+rVV10": 0.02, "rev-vdW-DF2": 0.04, "optB88-vdW": -0.12, "HSE06-D3(BJ)": -0.16, "ωB97M-V": -0.13}, {"member": "bare Cu(111)", "note": "SiMe₂Cl₂ → SiC₂H₆Cl* + Cl*, up to 2.0 per nm². Its own record lists a doubt.", "r²SCAN+rVV10": -1.33, "rev-vdW-DF2": -0.87, "optB88-vdW": -0.91, "RPBE": 0.7}, {"member": "bare TiN(100)", "note": "SiMe₂Cl₂ → SiC₂H₆Cl* + Cl*, up to 1.7 per nm². Its own record lists a doubt.", "r²SCAN+rVV10": -1.72, "rev-vdW-DF2": -1.41, "optB88-vdW": -1.61, "RPBE": 0.17}, {"member": "bare W(110)", "note": "SiMe₂Cl₂ → SiC₂H₆* + 2 Cl*, up to 2.0 per nm². Its own record lists a doubt.", "r²SCAN+rVV10": -3.46, "rev-vdW-DF2": -3.09, "optB88-vdW": -2.98, "RPBE": -1.24}, {"member": "methylated amorphous SiO₂ (a model of SiOCH), with 2.8 Si–CH₃ and 1.4 OH per nm²", "note": "SiMe₂Cl₂ + H* → SiC₂H₆Cl* + HCl, up to 0.7 per nm². Its own record lists a doubt.", "r²SCAN+rVV10": -0.42, "rev-vdW-DF2": -0.4, "optB88-vdW": -0.53, "HSE06-D3(BJ)": -0.5, "ωB97M-V": -0.48}], "agreement": {"margin": 0.03, "all methods but RPBE": {"on_each_member's_sign": {"agree": 7, "disagree": 1}, "on_each_pair's_order": {"agree": 24, "disagree": 1, "too_close_to_tell": 3}}, "all methods": {"on_each_member's_sign": {"agree": 5, "disagree": 3}, "on_each_pair's_order": {"agree": 24, "disagree": 1, "too_close_to_tell": 3}}, "rev-vdW-DF2 against r²SCAN+rVV10": {"on_each_member's_sign": {"agree": 7, "disagree": 0, "too_close_to_tell": 1}, "on_each_pair's_order": {"agree": 26, "disagree": 0, "too_close_to_tell": 2}, "mean_difference": 0.178, "mean_absolute_difference_as_percent_of_the_mean_size": 17.6, "mean_absolute_difference_in_changes_between_members_as_percent_of_their_mean_size": 16.3}, "optB88-vdW against r²SCAN+rVV10": {"on_each_member's_sign": {"agree": 7, "disagree": 0, "too_close_to_tell": 1}, "on_each_pair's_order": {"agree": 26, "disagree": 0, "too_close_to_tell": 2}, "mean_difference": 0.0512, "mean_absolute_difference_as_percent_of_the_mean_size": 19.9, "mean_absolute_difference_in_changes_between_members_as_percent_of_their_mean_size": 22.8}, "HSE06-D3(BJ) against r²SCAN+rVV10": {"on_each_member's_sign": {"agree": 4, "disagree": 0, "too_close_to_tell": 1}, "on_each_pair's_order": {"agree": 7, "disagree": 0, "too_close_to_tell": 3}, "mean_difference": -0.11, "mean_absolute_difference_as_percent_of_the_mean_size": 34.8, "mean_absolute_difference_in_changes_between_members_as_percent_of_their_mean_size": 29.3}, "ωB97M-V against r²SCAN+rVV10": {"on_each_member's_sign": {"agree": 4, "disagree": 0, "too_close_to_tell": 1}, "on_each_pair's_order": {"agree": 6, "disagree": 0, "too_close_to_tell": 4}, "mean_difference": -0.108, "mean_absolute_difference_as_percent_of_the_mean_size": 34.2, "mean_absolute_difference_in_changes_between_members_as_percent_of_their_mean_size": 20.2}, "RPBE against r²SCAN+rVV10": {"on_each_member's_sign": {"agree": 1, "disagree": 2}, "on_each_pair's_order": {"agree": 3, "disagree": 0}, "mean_difference": 2.05, "mean_absolute_difference_as_percent_of_the_mean_size": 94.3, "mean_absolute_difference_in_changes_between_members_as_percent_of_their_mean_size": 15.5}}}]}